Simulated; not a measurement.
{"formula": "Ga2CrPuO8", "space_group": "Cmmm", "property": "refractive index and optical absorption", "method": {"name": "r²SCAN by independent particles, moved to HSE06's gap, without excitons, local fields, phonons or spin–orbit coupling", "program": "dft", "known_error": "We have no test on magnets, and in our tests on 54 other crystals with direct gaps over 1.2 eV, it missed the refractive index measured below the gap by 3% on average."}, "notes": ["Spin–orbit coupling, which is left out, splits a partly filled f shell, and may change the gap and this spectrum markedly.", "HSE06 can hold up moments and open a false gap in a compound that is really a metal, as many with one d electron or a mixed valence are.", "The onsets share the error of HSE06's gap. We have no test on such magnets, and in our tests on four magnetic dioxides of actinides HSE06 missed the measured gap by 0.3 eV on average.", "Coordinates of k are in the reciprocal axes of the conventional cell.", "The remaining notes are on the crystal's structure and ground state.", "A partly filled 5f shell has several states in r²SCAN, and a calculation can end in one that is up to 0.1 eV per atom above the lowest, with another gap and another ranking of the magnetic orders.", "r²SCAN puts the filled 5f levels of plutonium too high and the empty ones too low, so the real gap may be much wider than r²SCAN's, as it was by 1.5 to 2 eV in our tests of three dioxides.", "The ground state's two gaps alone don't show whether spin–orbit coupling has inverted the bands.", "r²SCAN can choose the wrong magnetic order, or give one to a crystal that really has none."], "caution": "Some of these results are doubtful; see the notes after them.", "structure": {"cell": {"a": 6.433, "b": 6.551, "c": 6.136}, "sites": [["Ga", "4k", 0, 0, 0.2356], ["Cr", "2b", 0.5, 0, 0], ["Pu", "2c", 0.5, 0, 0.5], ["O", "4g", 0.2072, 0, 0], ["O", "4h", 0.1844, 0, 0.5], ["O", "8n", 0, 0.3042, 0.2335]], "relaxed_in": "r²SCAN", "starting_structure": "a calculated one from the Alexandria database"}, "values": {"refractive_index_at_long_wavelengths": 2.48, "electronic_permittivity": 6.16, "refractive_index_at_589_nm": 2.73, "refractive_index_at_589_nm_by_polarisation": {"along a": 2.86, "along b": 2.36, "along c": 2.93}, "birefringence_at_long_wavelengths": 0.45, "birefringence_at_589_nm": 0.577, "abbe_number": null, "onset_of_direct_absorption_at_1_per_μm_eV": 2.24, "onset_above_band_gap_eV": 0.56, "onset_of_direct_absorption_at_10_per_μm_eV": 2.97, "direct_absorption_at_589_nm_per_μm": 0, "efficiency_of_an_ideal_solar_cell_0.5_μm_thick_by_direct_absorption_percent": 11.8}, "ground_state": {"method": "r²SCAN", "program": "dft", "energy_above_hull_meV_per_atom": 126, "magnetic_order": "ferromagnetic", "kind_of_order_is_decided_in_this_method": false}, "notes_on_the_results": {"notes": ["Every transition is moved up by 1.76 eV, which makes the least direct gap 2.17 eV, as in HSE06. The band gap in HSE06 is 1.67 eV, and without phonons nothing is absorbed between the two.", "The transition across r²SCAN's least direct gap, at the zone-boundary point k = (0, 0, 0.5), is forbidden or nearly so: its Kane energy 2|p|²/m is under 0.01 eV. No transition at that point up to 3.0 eV higher has a mean Kane energy of 1 eV.", "Some polarisation reaches 1 per μm at 2.20 eV, and at 2.38 eV all of them do, a spread of 0.18 eV. By axis, it is first reached at 2.38 eV along a, 2.20 eV along b and 2.23 eV along c.", "Up to 9 eV, the mean ε₂, smoothed by 0.1 eV, has peaks of 8.3 at 3.6 eV, 6.6 at 6.5 eV and 5.3 at 7.5 eV.", "The mean index rises by 0.2000 from 656 to 486 nm, for an Abbe number of 8.7, which doesn't count, since the crystal absorbs at or near those wavelengths.", "Sunlight (AM1.5G) offers 23.3 mA/cm² above the band gap of 1.67 eV, of which a film 500 nm thick on a mirror, with no reflection at its front, absorbs 9.5 by direct transitions. With only the radiative loss of a perfect absorber with that gap, a film's efficiency would be 11.8%. With so indirect a gap a real film also absorbs with a phonon's help, as silicon does, and could be far more efficient. That is as uncertain as the absorption near the edge.", "The shift exceeds the gap that it corrects, so the strength of the absorption near the edge is uncertain. Where that absorption is strong, the index is uncertain too, even at long wavelengths. In a magnet one shift for all transitions is crude, and those within an ion's own shell, which colour many such crystals, are missing. With Pu, spin–orbit coupling could lower the edge by anything from almost nothing to about 1.2 eV, and no value from this spectrum is corrected for that. If p, d or f levels of Pu form a band edge, spin–orbit coupling mixes them, which can brighten a weak or forbidden transition, though not one that parity forbids, and can shrink the spread between polarisations. r²SCAN misplaces the f levels of Pu, so the transitions from or to them are unreliable.", "The remaining notes are on the crystal's structure and ground state.", "The ground state's moments on plutonium are the spins alone, without the orbital moments that spin–orbit coupling brings. The real moments on plutonium, and their order, may be quite different, or they may vanish.", "The magnetic order is undecided, since the lowest states are too close to rank with confidence.", "The gap depends on the order: in r²SCAN and on the same k-points, another state, with opposed spins and no net moment, has a gap of 0.39 eV."]}, "run_times": {"this_property": ["HSE06 single point with band energies, 2 runs (12 atoms, 64 k-points, bands at 3 k-points, spin-polarised): 74 s to 3.1 min each on 16 vCPUs (Intel Xeon).", "PBEsol+U single point, 8 runs (12 atoms, 32 k-points, spin-polarised): 10 s to 1.8 min each on 4 vCPUs (Intel Xeon), summing to 3.6 min.", "PBEsol+U search for the lowest filling of the orbitals (12 atoms, 32 k-points, spin-polarised, light settings): 2.7 min on 4 vCPUs (Intel Xeon).", "r²SCAN single point with independent-particle optics, 2 runs (12 atoms, 720 k-points, spin-polarised): 40 s (1 k-point for the optics, 32 empty bands) and 5.5 min (49 empty bands, k·p interpolation between the k-points) on 16 vCPUs (Intel Xeon).", "Together these used 3.2 vCPU-hours."]}}